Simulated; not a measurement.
{"formula": "CaSn(SO4)3", "space_group": "R3c", "property": "Raman spectrum", "method": {"name": "harmonic modes at Γ, from force constants, Born charges and Raman tensors by perturbation theory in r²SCAN, with Placzek's formula for a powder's areas at 532 nm and 300 K, off resonance", "program": "The DFT code, with our own scripts for the modes, their symmetries and their areas", "known_error": "In our tests on 40 insulators, half of 110 measured Raman lines were met within 1.4%, and nine in ten within 7%; the line of largest area was the one that is measured strongest in 8 of 10 crystals (whose spectra we took from memory), and no efficiency was set against a measured one."}, "notes": ["Strongest means of largest area. Widths aren't calculated, and a narrow line may stand taller.", "Only a few kinds of bond are examined in naming a mode's motion, so it may also stretch others.", "Polar modes are given at their transverse frequencies, with only the Raman area that is scattered within about 15 cm⁻¹ of those. Their longitudinal and oblique waves scatter at other frequencies, and are left out of the lines, the total and the shares.", "Stability away from Γ wasn't calculated.", "The values leave out spin–orbit coupling.", "The remaining notes are on the crystal's structure and ground state.", "The gap in r²SCAN is typically 20 to 30% too narrow, by our tests."], "caution": "The crystal's structure or ground state is in some doubt; see the notes after the results.", "structure": {"cell": {"a": 8.771, "c": 23.347}, "sites": [["Ca", "6a", 0, 0, -0.0019], ["Sn", "6a", 0, 0, 0.2083], ["S", "18b", 0.0803, 0.3644, 0.2786], ["O", "18b", 0.101, 0.2096, 0.2628], ["O", "18b", 0.0703, 0.4294, 0.6322], ["O", "18b", 0.1308, 0.4866, 0.2315], ["O", "18b", 0.2111, 0.4408, 0.3277]], "relaxed_in": "r²SCAN", "starting_structure": "a calculated one from the Materials Project"}, "values": {"lines_allowed_by_symmetry": 49, "strongest_line_cm-1": 651, "strongest_line_percent_of_area": 23, "strongest_line_efficiency_1e-9_per_cm_per_sr": 54, "total_efficiency_1e-9_per_cm_per_sr": 230, "lines": [{"frequency_cm-1": 28, "symmetry": "E", "area_percent_of_strongest": null, "kinetic_energy_and_motion": "O 97%; turns SO₄ groups"}, {"frequency_cm-1": 59, "symmetry": "E", "area_percent_of_strongest": "<1", "kinetic_energy_and_motion": "O 87%; turns SO₄ groups"}, {"frequency_cm-1": 87, "symmetry": "A1", "area_percent_of_strongest": 10, "kinetic_energy_and_motion": "O 69%, S 24%; shifts SO₄ groups"}, {"frequency_cm-1": 97, "symmetry": "A1", "area_percent_of_strongest": "<1", "kinetic_energy_and_motion": "O 72%, Sn 17%; turns SO₄ groups"}, {"frequency_cm-1": 98, "symmetry": "E", "area_percent_of_strongest": 1, "kinetic_energy_and_motion": "O 86%; turns SO₄ groups"}, {"frequency_cm-1": 107, "symmetry": "E", "area_percent_of_strongest": 4, "kinetic_energy_and_motion": "O 68%, S 17%"}, {"frequency_cm-1": 122, "symmetry": "E", "area_percent_of_strongest": 2, "kinetic_energy_and_motion": "O 70%, S 18%"}, {"frequency_cm-1": 127, "symmetry": "E", "area_percent_of_strongest": 2, "kinetic_energy_and_motion": "O 79%"}, {"frequency_cm-1": 129, "symmetry": "E", "area_percent_of_strongest": "<1", "kinetic_energy_and_motion": "O 64%, S 21%; shifts SO₄ groups"}, {"frequency_cm-1": 138, "symmetry": "A1", "area_percent_of_strongest": 4, "kinetic_energy_and_motion": "O 80%, S 18%"}, {"frequency_cm-1": 146, "symmetry": "A1", "area_percent_of_strongest": 2, "kinetic_energy_and_motion": "O 65%, Sn 23%"}, {"frequency_cm-1": 147, "symmetry": "E", "area_percent_of_strongest": 4, "kinetic_energy_and_motion": "O 80%; turns SO₄ groups"}, {"frequency_cm-1": 154, "symmetry": "E", "area_percent_of_strongest": 2, "kinetic_energy_and_motion": "O 67%"}, {"frequency_cm-1": 170, "symmetry": "A1", "area_percent_of_strongest": 2, "kinetic_energy_and_motion": "O 82%; turns SO₄ groups"}, {"frequency_cm-1": 178, "symmetry": "E", "area_percent_of_strongest": 4, "kinetic_energy_and_motion": "O 68%, S 27%; shifts SO₄ groups"}, {"frequency_cm-1": 212, "symmetry": "E", "area_percent_of_strongest": "<1", "kinetic_energy_and_motion": "Sn 77%"}, {"frequency_cm-1": 251, "symmetry": "E", "area_percent_of_strongest": 6, "kinetic_energy_and_motion": "Ca 74%, O 17%"}, {"frequency_cm-1": 254, "symmetry": "A1", "area_percent_of_strongest": 2, "kinetic_energy_and_motion": "Ca 62%, O 33%"}, {"frequency_cm-1": 255, "symmetry": "E", "area_percent_of_strongest": 7, "kinetic_energy_and_motion": "Ca 59%, O 32%"}, {"frequency_cm-1": 337, "symmetry": "E", "area_percent_of_strongest": "<1", "kinetic_energy_and_motion": "O 91%"}, {"frequency_cm-1": 389, "symmetry": "A1", "area_percent_of_strongest": "<1", "kinetic_energy_and_motion": "O 77%, Sn 19%; stretches Sn–O"}, {"frequency_cm-1": 391, "symmetry": "E", "area_percent_of_strongest": "<1", "kinetic_energy_and_motion": "O 86%"}, {"frequency_cm-1": 400, "symmetry": "E", "area_percent_of_strongest": 2, "kinetic_energy_and_motion": "O 88%; bends SO₄ groups"}, {"frequency_cm-1": 415, "symmetry": "E", "area_percent_of_strongest": 2, "kinetic_energy_and_motion": "O 99%; bends SO₄ groups"}, {"frequency_cm-1": 426, "symmetry": "A1", "area_percent_of_strongest": 4, "kinetic_energy_and_motion": "O 97%; bends SO₄ groups"}, {"frequency_cm-1": 464, "symmetry": "E", "area_percent_of_strongest": 23, "kinetic_energy_and_motion": "O 99%; bends SO₄ groups"}, {"frequency_cm-1": 465, "symmetry": "A1", "area_percent_of_strongest": 62, "kinetic_energy_and_motion": "O 99%; bends SO₄ groups"}, {"frequency_cm-1": 468, "symmetry": "E", "area_percent_of_strongest": 5, "kinetic_energy_and_motion": "O 97%; bends SO₄ groups"}, {"frequency_cm-1": 565, "symmetry": "E", "area_percent_of_strongest": 3, "kinetic_energy_and_motion": "O 73%, S 27%; bends SO₄ groups"}, {"frequency_cm-1": 571, "symmetry": "A1", "area_percent_of_strongest": "<1", "kinetic_energy_and_motion": "O 72%, S 27%; bends SO₄ groups"}, {"frequency_cm-1": 575, "symmetry": "E", "area_percent_of_strongest": 3, "kinetic_energy_and_motion": "O 72%, S 26%; bends SO₄ groups"}, {"frequency_cm-1": 591, "symmetry": "E", "area_percent_of_strongest": 8, "kinetic_energy_and_motion": "O 67%, S 33%; bends SO₄ groups"}, {"frequency_cm-1": 608, "symmetry": "E", "area_percent_of_strongest": 2, "kinetic_energy_and_motion": "O 63%, S 34%; bends SO₄ groups"}, {"frequency_cm-1": 608, "symmetry": "A1", "area_percent_of_strongest": 2, "kinetic_energy_and_motion": "O 64%, S 33%; bends SO₄ groups"}, {"frequency_cm-1": 651, "symmetry": "A1", "area_percent_of_strongest": 100, "kinetic_energy_and_motion": "O 70%, S 30%; bends SO₄ groups"}, {"frequency_cm-1": 662, "symmetry": "E", "area_percent_of_strongest": 3, "kinetic_energy_and_motion": "O 70%, S 29%; bends SO₄ groups"}, {"frequency_cm-1": 672, "symmetry": "E", "area_percent_of_strongest": 12, "kinetic_energy_and_motion": "O 71%, S 26%; bends SO₄ groups"}, {"frequency_cm-1": 910, "symmetry": "E", "area_percent_of_strongest": 13, "kinetic_energy_and_motion": "O 59%, S 41%; stretches S–O antisymmetrically"}, {"frequency_cm-1": 966, "symmetry": "E", "area_percent_of_strongest": 1, "kinetic_energy_and_motion": "O 66%, S 34%; stretches S–O antisymmetrically"}, {"frequency_cm-1": 968, "symmetry": "A1", "area_percent_of_strongest": "<1", "kinetic_energy_and_motion": "O 63%, S 37%; stretches S–O antisymmetrically"}, {"frequency_cm-1": 1023, "symmetry": "E", "area_percent_of_strongest": 5, "kinetic_energy_and_motion": "O 86%; stretches S–O"}, {"frequency_cm-1": 1029, "symmetry": "E", "area_percent_of_strongest": 3, "kinetic_energy_and_motion": "O 90%; stretches S–O"}, {"frequency_cm-1": 1063, "symmetry": "A1", "area_percent_of_strongest": 18, "kinetic_energy_and_motion": "O 95%; stretches S–O"}, {"frequency_cm-1": 1173, "symmetry": "E", "area_percent_of_strongest": 37, "kinetic_energy_and_motion": "O 70%, S 30%; stretches S–O antisymmetrically"}, {"frequency_cm-1": 1183, "symmetry": "E", "area_percent_of_strongest": 7, "kinetic_energy_and_motion": "O 67%, S 32%; stretches S–O antisymmetrically"}, {"frequency_cm-1": 1241, "symmetry": "A1", "area_percent_of_strongest": 28, "kinetic_energy_and_motion": "O 62%, S 38%; stretches S–O antisymmetrically"}, {"frequency_cm-1": 1259, "symmetry": "E", "area_percent_of_strongest": 18, "kinetic_energy_and_motion": "O 57%, S 43%; stretches S–O antisymmetrically"}, {"frequency_cm-1": 1278, "symmetry": "A1", "area_percent_of_strongest": 4, "kinetic_energy_and_motion": "O 58%, S 42%; stretches S–O antisymmetrically"}, {"frequency_cm-1": 1282, "symmetry": "E", "area_percent_of_strongest": 6, "kinetic_energy_and_motion": "O 57%, S 43%; stretches S–O antisymmetrically"}], "optical_modes_by_where_symmetry_allows_them": {"Raman and infrared": "16A1 + 33E", "neither Raman nor infrared": "17A2"}, "mean_electronic_permittivity": 2.39}, "ground_state": {"method": "r²SCAN", "program": "dft", "energy_above_hull_meV_per_atom": 0, "magnetic_order": "none"}, "notes_on_the_results": {"notes": ["Its lines under 50 cm⁻¹ aren't counted among the strongest, in the shares or in the efficiencies. They lie close to the laser's own line, and their areas go nearly as the inverse square of an unsure frequency. As calculated, and in percent of the strongest line above 50 cm⁻¹, the area is 10 at 28 cm⁻¹.", "In the vibration at 651 cm⁻¹, with the largest move of an atom taken as 0.1 Å, the first-order changes of length include +0.01 to +0.03 Å for S–O (1.44 to 1.52 Å long, and changing most at 1.52), +0.08 to +0.09 Å for Sn–O (2.04 Å long) and −0.10 to −0.02 Å for Ca–O (2.30 to 2.33 Å long, and changing most at 2.30).", "For the three strongest lines above 50 cm⁻¹, the sites with at least 15% of the kinetic energy are: S (30%), O1 (20%), O4 (19%) and O3 (17%) in the A1 line at 651 cm⁻¹; O3 (31%), O4 (29%) and O2 (24%) in the A1 line at 465 cm⁻¹; O2 (38%), O3 (31%) and S (30%) in the E line at 1173 cm⁻¹. An element's sites are numbered in the structure's order.", "The remaining notes are on the crystal's structure and ground state.", "The crystal's relaxation moved far from the starting structure."]}, "run_times": {"this_property": ["r²SCAN DFPT Γ-point phonons, permittivity and Born charges with their ground state (34 atoms, 25 k-points, further k-points of its own for the field's response): 83 s on 16 vCPUs (AMD EPYC).", "r²SCAN DFPT Raman tensors and χ⁽²⁾ with their ground state (34 atoms, 2×2×2 k-mesh, 3×3×3 k-mesh for the density and further k-points of its own for the field's response): 2.9 min on 16 vCPUs (Intel Xeon).", "Together these used 68 vCPU-minutes."]}}